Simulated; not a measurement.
{"step": "RuF5* + Si* → RuF4* + SiF*", "face": "CsCl-type RuSi(110)", "about": "Part of a network of reactions for the thermal atomic layer deposition of RuSi on itself. The slab was cut from the crystal at rev-vdW-DF2's lattice (a = 2.931 Å), and is 6.3 Å thick, with its lowest 50% of atoms held and Ru and Si outermost. In rev-vdW-DF2 it had the lowest surface energy of 8 endings of 5 low-index faces that aren't polar, each in its smallest cell, at chemical potentials midway between those of the film's equilibria with its two neighbouring solids. In rev-vdW-DF2's tests of this slab with Cl, CO and an adatom, a finer k-mesh than the energies' moved an energy of adsorption by up to 0.03 eV (1.5%), a wider cell (where the site was the same) by 0.02 eV (1.1%), and more held layers by 0.04 eV (2.2%), where the percentages are of those energies' mean size. The film is taken to be this form of the crystal, though it may grow in another, or be amorphous.", "method": "Plane-wave PAW DFT in our DFT code. rev-vdW-DF2 made the structures and vibrations, from starts that learned potentials proposed, and r²SCAN+rVV10, optB88-vdW and RPBE are single points on those structures. optB88-vdW is close kin to rev-vdW-DF2, so their agreement shows little, and RPBE has no dispersion, so it binds large fragments too weakly. A star marks what is adsorbed. Each fragment is alone in its cell on a clean face, where a film that grows is crowded and rough. Energies are electronic, with no zero-point energy unless they say so. The slab is Ru32Si32, with its lowest 32 atoms held, in a cell of 0.97 nm² by 22.5 Å, with a dipole correction. Its k-mesh is 2×2 shifted for structures and 3×3 for energies, which are extrapolated from a Gaussian smearing of 0.2 eV. Each energy had a search for lower electronic states. rev-vdW-DF2's also tested for a magnet, and the other methods have spin only where it found one. Wavenumbers are with the slab held still, so by the reduced mass the stretch of a bond to one of its atoms is too low, by up to about half where that atom is much the lighter. Reactants and products are each at their lowest found, and apart, from runs that aren't among those timed here. For a metal complex that any cycle doses, a whole silane, H2, O2, O3 and N2O, that is only among the forms in which it lands from the gas. Atoms count as bonded within 1.22 times the sum of their covalent radii plus 0.1 Å, and hollows of different stacking aren't told apart.", "search": "The learned potential PET-MAD began 18 scans and 40 guesses with the bonds half made, and refined the lowest, which it also tried at 24 other places. Another learned potential climbed from 32 copies of the lowest tops. DFT tried 3 of the lowest paths, and a lower one may exist. Moves between sites and conformers are taken to be faster than the step. One calculator jumped between all these structures, which is the likely cause of any warning on its trajectory's energy.", "known_errors": ["Against 15 barriers of small molecules on Ru, Rh, Ir and NiAl, derived from measurements (three are those of functionals that match molecular beams, one of them RPBE), the mean absolute error was 0.41 eV (46% of the mean size) in rev-vdW-DF2, 0.50 (55%) in r²SCAN+rVV10, 0.35 (39%) in optB88-vdW and 0.16 (18%) in RPBE. On average rev-vdW-DF2 put the 7 from the gas 0.56 eV (77%) too low, the 5 splittings on the surface 0.29 eV (31%) too low and the 3 recombinations 0.28 eV (22%) too high. In rev-vdW-DF2, 29 differences between them of over 0.2 eV (0.87 on average) were 58% off, and 86% had the right sign. So rev-vdW-DF2 missed our pass mark (0.2 eV and 25%, with differences under 50% off and 85% right in sign). RPBE met it. Trends between faces are barely tested. No measured case had a halogen, a precursor or a large ligand, or was on Mo or a silicide.", "In all 26 whole reactions that were checked against tabulated enthalpies (of metal halides, carbonyls and RuO₄), all four methods put the way from the gaseous precursor to the film too far uphill, by a mean 1.6 to 1.9 eV a molecule (47% to 57% of the mean size). Their spread doesn't show this error, and how it's shared among the steps is unknown.", "A random 162 steps were searched again on PET-MAD alone, about three times as hard and from another seed. In rev-vdW-DF2 its top was over 0.1 eV lower (about 14% of a typical barrier) in 24, and that much higher in 11. Only 10 of the lower ones were converged saddles that lead to the products, and those were at most 0.5 eV lower.", "As a test of the program alone, VASP made r²SCAN+rVV10 single points on the same structures for 1099 steps of smaller fragments without spin. Its barriers differed from our DFT code's by a mean 0.004 eV (0.6% of their mean size), and by at most 0.03."], "outcome": "The top is a saddle that was converged on DFT's forces, with a negative curvature along its mode. DFT relaxations from its two sides gave the structures before and after it. Those could stop at 0.05 eV/Å, so either may be a shelf and no true minimum.", "top_above_the_reactants_eV": {"rev-vdW-DF2": 0.61, "r²SCAN+rVV10": 0.8, "optB88-vdW": 0.88, "RPBE": 1.11, "range": "0.50 eV, 59% of their mean size (0.27 eV without RPBE)"}, "reaction_energy_eV": {"rev-vdW-DF2": -1.68, "r²SCAN+rVV10": -1.36, "optB88-vdW": -1.57, "RPBE": -1.33, "range": "0.35 eV, 24% of their mean size (0.32 eV without RPBE)", "signs": "agree"}, "rates": {"about": "By transition-state theory, at kT/h over the highest in free energy of the top and the two sides, with no tunnelling, diffusion or count of equivalent paths. Where two fragments meet, a constant is per site, and is to be multiplied by both coverages. The adsorbate's atoms vibrate harmonically on a rigid slab, with imaginary modes and those under 50 cm⁻¹ raised to that, which understates the entropy of what is loosely bound.", "°C": [200, 300, 400], "forward": {"rev-vdW-DF2_zero_point_change_to_the_top_eV": 0.05, "rev-vdW-DF2_prefactor_over_the_top_at_300_°C_per_s": "1.1e+10", "log10_rate_constant_per_s": {"rev-vdW-DF2": [3.2, 4.3, 5.1], "r²SCAN+rVV10": [1.0, 2.6, 3.6], "optB88-vdW": [0.2, 1.9, 3.0], "RPBE": [-2.2, -0.1, 1.3], "range": [5.4, 4.4, 3.8], "range_without_RPBE": [3.0, 2.4, 2.1]}}, "backward": {"rev-vdW-DF2_zero_point_change_to_the_top_eV": 0.0, "rev-vdW-DF2_prefactor_over_the_top_at_300_°C_per_s": "1.7e+12", "log10_rate_constant_per_s": {"rev-vdW-DF2": [-12.1, -7.9, -4.9], "r²SCAN+rVV10": [-10.8, -6.8, -4.0], "optB88-vdW": [-13.8, -9.3, -6.1], "RPBE": [-13.7, -9.2, -6.0], "range": [3.0, 2.5, 2.1], "range_without_RPBE": [3.0, 2.5, 2.1]}}}, "in_rev-vdW-DF2": {"apart": {"RuF5*": "Ru to 1 Ru; F to 1 Si (×4)", "Si*": "Si to 2 Ru and 2 Si", "RuF4*": "Ru to 1 Ru; F to 1 Si (×4)", "SiF*": "Si to 2 Ru and 2 Si"}, "along_the_path": {"before": {"eV_against_the_top_on_the_structures_mesh": -0.28, "parting_Ru1–F4_Å": 2.03, "forming_F4–Si7_Å": 3.64, "bonded": "Ru to 2 Ru and 2 Si; F to 1 Si (×2); F to 1 Ru (×2); Si to 2 Ru and 2 Si"}, "top": {"eV_against_the_top_on_the_structures_mesh": 0.0, "parting_Ru1–F4_Å": 2.05, "forming_F4–Si7_Å": 2.7, "bonded": "Ru to 2 Ru and 2 Si; F to 1 Si (×2); F to 1 Ru (×2); Si to 1 Ru and 2 Si"}, "after": {"eV_against_the_top_on_the_structures_mesh": -2.56, "parting_Ru1–F4_Å": 3.43, "forming_F4–Si7_Å": 1.6, "bonded": "Ru to 2 Ru and 2 Si; F to 1 Si; F to 1 Ru (×2); Si to 2 Ru and 1 Si"}}, "at_the_top": {"bonds_to_the_slab_Å": {"Ru1–Si(s)": [2.42, 2.53], "Ru1–Ru(s)": [2.88, 2.88], "F3–Si(s)": [1.8], "F4–Ru(s)": [2.19], "F5–Ru(s)": [2.16], "F6–Si(s)": [1.77], "Si7–Ru(s)": [2.34], "Si7–Si(s)": [2.5, 2.88]}, "own_bonds_Å": {"Ru1–F2": 1.89, "Ru1–F3": 2.06, "Ru1–F4": 2.05, "Ru1–F5": 2.02, "Ru1–F6": 2.08}, "bader_charge_e": -1.6, "bader_charges_e": {"Ru1": 1.13, "F2": -0.54, "F3": -0.75, "F4": -0.63, "F5": -0.6, "F6": -0.76, "Si7": 0.56}, "work_function_eV": {"clean": 5.14, "with_it": 6.28}, "d_band_centre_of_the_bonded_atoms_when_clean_eV": -1.33, "largest_move_of_a_slab_atom_Å": 0.7, "wavenumbers_cm-1": "96i 81 86 113 149 155 167 177 190 215 225 284 303 322 328 359 421 458 464 495 613", "structure_Å": "Ru1 0.00 0.00 2.07; F2 0.04 0.08 3.95; F3 1.10 1.74 2.01; F4 -1.74 1.09 2.16; F5 1.71 -1.07 2.13; F6 -1.05 -1.78 2.30; Si7 -4.09 -0.20 1.90; Si(s) 1.00 1.44 0.24; Si(s) -1.03 -1.57 0.54; Ru(s) -1.58 1.17 -0.03; Ru(s) 1.62 -1.11 -0.03; Si(s) -5.99 -1.15 -0.05; Si(s) -4.19 1.30 -0.09; Ru(s) -3.36 -1.23 -0.06"}}, "run_times": ["a search for a fragment's poses with the learned potential PET-MAD (70 atoms): 726 s on 16 vCPUs (Intel Xeon).", "a search for a step's saddles with the learned potential PET-MAD (71 atoms): 1,142 s on 16 vCPUs (AMD EPYC).", "rev-vdW-DF2 search for a saddle and its ends in our DFT code, with the learned potential PET-MAD choosing the steps, 2 runs (71 atoms): 1,064 to 3,162 s each on 16 vCPUs (Intel Xeon).", "rev-vdW-DF2 relaxation of a slab in our DFT code (64 atoms): 22 s on 16 vCPUs (AMD EPYC).", "rev-vdW-DF2 single point on a slab in our DFT code, with a search for lower electronic states, 3 runs (64 to 71 atoms): 13 to 211 s each on 16 vCPUs (AMD EPYC, Intel Xeon).", "r²SCAN+rVV10 single point on a slab in our DFT code, with a search for lower electronic states, 2 runs (64 to 71 atoms): 57 to 76 s each on 16 vCPUs (AMD EPYC).", "optB88-vdW single point on a slab in our DFT code, with a search for lower electronic states, 2 runs (64 to 71 atoms): 25 to 27 s each on 16 vCPUs (AMD EPYC).", "RPBE single point on a slab in our DFT code, with a search for lower electronic states, 2 runs (64 to 71 atoms): 15 to 39 s each on 16 vCPUs (AMD EPYC, Intel Xeon).", "searches for saddles and their ends with a learned potential, and not DFT (71 atoms): 10 s on one shared H100.", "rev-vdW-DF2 force constants of an adsorbate by finite differences in our DFT code, 2 runs (71 atoms): 185 to 491 s each on 16 vCPUs (AMD EPYC, Intel Xeon)."]}